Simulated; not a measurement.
{"formula": "Tl6SeI2Br2", "space_group": "C2/m", "property": "orbital make-up of the electronic states", "method": {"name": "r²SCAN+rVV10, with Löwdin's projections of the states", "program": "our DFT code", "known_error": "In our tests on 61 crystals, our DFT code and VASP agreed within 0.05 eV on a centre and 1 point on a share nine times in ten, but another choice of orbitals often changes a share by 10 to 60% of itself, and typically moves a centre by 0.1 eV, or by 0.3 for an early metal's d and 0.7 for a metal's p."}, "notes": ["Our DFT code projects the states on free atoms' orbitals, made orthogonal by Löwdin's method, and our own script averages over energy, so counts and shares are approximate.", "A shell's centre is the mean energy of the middle 80% of its filled states, over all its element's atoms, and its marks are the means around their 10% and 90% points. Its count includes its share of the bonds, so a formally empty shell has one too.", "Energies are from the valence-band top, and states are counted down to −17 eV. A shell may have gaps between its marks, so its centre is a mean and needn't be a level. Weight in a distant band can pull a mark far out, and the centre too.", "The shares of the highest filled and the lowest empty state are means over any states that are degenerate with them. Those within 0.3 eV can differ, since a flatter band nearby can outweigh that state.", "The rest of the states lies in shells that aren't named, such as most elements' outer s, or in no orbital, as between the atoms.", "These states are calculated without spin–orbit coupling, which would split Br 4p, I 5p, Se 4p and Tl 6p.", "The remaining notes are on the crystal's structure and ground state.", "Without spin–orbit coupling, the gap in r²SCAN+rVV10 of a halide of Tl or Pb is typically about 10% too narrow.", "With spin–orbit coupling a gap in r²SCAN+rVV10 is usually too narrow, so it needn't be nearer the real one than the gap without."], "caution": "The crystal's structure or ground state is in some doubt; see the notes after the results.", "values": {"filled_shells": {"Tl 6s": {"electrons_per_atom": 1.8, "centre_eV": -4.54, "lower_mark_eV": -6.1, "upper_mark_eV": -1.0}, "Tl 6p": {"electrons_per_atom": 1.0, "centre_eV": null, "lower_mark_eV": null, "upper_mark_eV": -0.8}, "Se 4p": {"electrons_per_atom": 4.5, "centre_eV": -1.52, "lower_mark_eV": -5.1, "upper_mark_eV": -0.4}, "I 5p": {"electrons_per_atom": 5.2, "centre_eV": -1.98, "lower_mark_eV": -4.0, "upper_mark_eV": -0.9}, "Br 4p": {"electrons_per_atom": 5.3, "centre_eV": -2.41, "lower_mark_eV": -4.5, "upper_mark_eV": -1.4}}, "shares_within_0.3_eV_of_the_valence_band_top_percent": {"Se 4p": 35, "Tl 6s": 27, "I 5p": 19, "Tl 6p": 11, "Br 4p": 7, "the rest": 1}, "shares_within_0.3_eV_of_the_conduction_band_bottom_percent": {"Tl 6p": 76, "Tl 6s": 8, "Br 4p": 2, "I 5p": 2, "Se 4p": 1, "the rest": 10}, "shares_of_the_highest_filled_state_percent": {"Tl 6s": 35, "Se 4p": 33, "I 5p": 22, "Tl 6p": 7, "Br 4p": 3, "the rest": 1}, "shares_of_the_lowest_empty_state_percent": {"Tl 6p": 77, "Tl 6s": 9, "I 5p": 2, "Br 4p": 2, "the rest": 11}}, "structure": {"cell": {"a": 7.066, "b": 14.469, "c": 8.354, "beta": 114.99}, "sites": [["Tl", "4i", 0.2742, 0, 0.8108], ["Tl", "8j", 0.3069, 0.1408, 0.2605], ["Se", "2a", 0, 0, 0], ["I", "4h", 0, 0.1514, 0.5], ["Br", "4g", 0, 0.288, 0]], "relaxed_in": "r²SCAN+rVV10", "starting_structure": "a calculated one from the Alexandria database"}, "ground_state": {"method": "r²SCAN+rVV10", "program": "our DFT code", "energy_above_hull_meV_per_atom": 53, "magnetic_order": "none"}, "notes_on_the_results": {"notes": ["Part of Tl 6p lies far down, among the s bands, which pull its lower mark down to −12.7 eV, and can pull its centre too, which comes out at −3.81 eV, so neither is given as a value.", "The remaining notes are on the crystal's structure and ground state.", "The crystal's relaxation moved far from the starting structure."]}, "run_times": {"this_property": ["Our DFT code, r²SCAN+rVV10 single point with density of states (11 atoms, 100 k-points, 800-point k-mesh for the density of states): 28 s on 16 vCPUs (AMD EPYC)."]}}